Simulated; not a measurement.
{"property": "adsorption energy", "adsorbate": "dmbd", "adsorbate_name": "2,3-dimethyl-1,3-butadiene", "adsorbate_formula": "C6H10", "surface": "bare Cu(111)", "series": ["Adsorption of dmbd on the metals, nitrides and oxides that meet in selective deposition, changing the surface"], "definition": "The energy of the slab with one adsorbate, less those of the relaxed clean slab and the free adsorbate, so that a negative one means binding. It has no zero-point, thermal or spin–orbit term.", "method": "Plane-wave PAW DFT, with a dipole correction and Gaussian smearing of 0.2 eV, extrapolated to none. r²SCAN+rVV10 relaxed the slabs at a cutoff of 570 eV with a shifted 2×2 mesh, and their energies are single points with a shifted 4×4 mesh. rev-vdW-DF2 and vdW-DF2 each relaxed the lowest structure and its references again, with no search of its own (so a looser form may be lower in it) and with the slab scaled to its own lattice, at 510 eV (570 for vdW-DF2). The free adsorbate is in a box, at Γ with 0.01 eV of smearing, relaxed from a conformer that the learned potential OrbMol chose. The DFT code's cutoffs are the middle of a smooth edge, and its single points have its search for lower electronic states. The slab's runs have no spin.", "slab": "The slab was cut from the bulk crystal, with 4 atomic layers. The lowest 2 are held at the bulk's places. Its cell has 64 Cu, and one adsorbate on one side, which is 1.14 per nm².", "search": "The learned potential PET-MAD with D3 and another learned potential proposed poses from 240 starts and 62 further moves. DFT took a few steps in 8 trials, and went on to relax 4. The search was for the whole molecule, and didn't look for its reactions, whose products may lie much lower. Starts were put in contact, so a barrier may lie between the gas and a structure here.", "known_errors": "Against 16 measured energies of NH₃ and small organic molecules on Cu, Ag, Au and Pt, r²SCAN+rVV10 failed our check. It missed them by 0.22 eV on average (31% of their mean), always binding too strongly, and changes between like cases by 0.22 eV (42%). The other methods' errors in the energies were 11% in rev-vdW-DF2, 34% in vdW-DF2 and 55% in RPBE (4 cases). Against the RPA on its own structures, on Cu, Ru, Mo and TiN, r²SCAN+rVV10 bound molecules more strongly by 0.42 eV on average (44%, in 38 cases), and atoms and radicals by 0.45 eV (12%, in 17). rev-vdW-DF2 did so by 21% and 13%. In 70 random cases, two searches that were at least as thorough as this one differed by over 0.05 eV in five (by up to 1.2 eV, or about 50%), and in a sixth only one of them found a minimum with the molecule whole. So a lower structure is missed in a few per cent or more. In 25 cases, 1.3 to 2 times the area moved the energy by 0.02 eV on average (1%), and 0.19 at most. On ten metallic faces two more held layers moved CO's and O's energies by 0.06 eV on average (2%), and by 0.13 at most.", "adsorption_energy_eV": {"r²SCAN+rVV10": -1.09, "rev-vdW-DF2": -0.71, "vdW-DF2": -0.39}, "agreement": "The 3 functionals agree on the sign. They span 0.70 eV, or 64% of r²SCAN+rVV10's value.", "log10_of_the_desorption_rate_per_s": {"about": "Only an estimate, which takes the binding energy for the barrier. Its prefactor of 1e16 per second is assumed, and could be off by two or three powers of ten. Each 0.1 eV of error in the energy is about another, and r²SCAN+rVV10 mostly binds too strongly, so the true rate is probably higher, and may lie outside the range. A reaction may come first.", "150 °C": {"r²SCAN+rVV10": 3, "range_over_the_functionals": [3, 11]}, "300 °C": {"r²SCAN+rVV10": 6, "range_over_the_functionals": [6, 13]}}, "in_r²SCAN+rVV10": {"geometry": {"about": "A bond here is a distance within 0.4 Å of the sum of two covalent radii, or 0.3 Å with H.", "binding": "4 of its C are each bonded to 1 Cu of the surface.", "bonds_to_the_surface": {"adsorbate C (which had bonds to 1 C and 2 H) to surface Cu": {"ang": [2.12, 2.21], "bond_index_ICOBI": [0.22, 0.16]}, "adsorbate C (which had bonds to 3 C) to surface Cu": {"ang": [2.21, 2.33], "bond_index_ICOBI": [0.15, 0.11]}}, "height_of_its_lowest_C_over_the_outermost_Cu_ang": 1.96, "its_most_changed_bonds_free_and_adsorbed_ang": {"C–C": [[1.34, 1.42], [1.34, 1.409], [1.471, 1.451], [1.501, 1.509]], "C–H": [[1.081, 1.093], [1.083, 1.088], [1.093, 1.098], [1.092, 1.097]]}, "largest_move_in_the_slab_but_for_H_ang": {"Cu": 0.18}, "shortest_distance_to_its_periodic_images_ang": 4.68}, "parts_of_the_energy_eV": {"straining_the_slab": 0.16, "straining_the_adsorbate": 1.15, "between_its_periodic_images_without_the_slab": 0.0, "joining_the_two_in_those_shapes": -2.4}, "rVV10's_term_within_the_whole_eV": -0.64, "bader_charges_e": {"net_on_the_adsorbate's_atoms": -0.33, "at_its_closest_bonds_before_and_after": {"adsorbate C (which had bonds to 1 C and 2 H)": [-0.06, -0.17], "adsorbate C (which had bonds to 3 C)": [-0.01, -0.08], "surface Cu": [-0.03, 0.13]}}, "dipole_of_the_free_adsorbate_debye": 0.0, "work_function_clean_and_covered_eV": [4.93, 3.71], "d_band_centre_of_the_clean_site_from_the_fermi_level_eV": {"Cu": -2.6}, "other_relaxed_structures": [{"binding": "4 of its C are each bonded to 1 Cu of the surface.", "closest_bonds": ["adsorbate C (which had bonds to 1 C and 2 H) to surface Cu, 2.21 Å", "adsorbate C (which had bonds to 1 C and 2 H) to surface Cu, 2.21 Å"], "energy_from_the_same_zero_eV": -1.04}], "structure": {"about": "In Å, from the slab's nearest atom, with z along the outward normal.", "cell_ang": [[10.07, 0.0, 0.0], [-5.035, 8.721, 0.0], [0.0, 0.0, 27.0]], "adsorbate": ["C -2.38 -1.52 1.80", "C -1.04 -1.82 2.13", "C -0.77 -3.15 2.79", "C -0.02 -0.79 2.19", "C -0.31 0.58 2.02", "C 1.34 -1.15 2.73", "H -2.72 -0.48 1.87", "H -3.15 -2.22 2.13", "H -1.54 -3.87 2.54", "H -0.76 -3.02 3.88", "H 0.19 -3.58 2.51", "H -1.32 0.95 2.12", "H 0.46 1.29 2.32", "H 1.74 -2.08 2.32", "H 2.06 -0.36 2.52", "H 1.27 -1.27 3.82"], "nearest_atoms_of_the_slab": ["Cu 0.00 0.00 0.00", "Cu -2.64 -0.04 -0.21", "Cu -1.34 -2.21 -0.02", "Cu -3.84 -2.25 -0.15", "Cu -1.32 2.14 -0.17", "Cu 1.23 -2.25 -0.21", "Cu 1.22 2.16 -0.18", "Cu 2.51 -0.04 -0.21", "Cu -0.04 -4.41 -0.19", "Cu -2.58 -4.43 -0.19", "Cu -5.11 -0.03 -0.19", "Cu 3.73 -2.24 -0.18", "Cu 2.47 -4.42 -0.17", "Cu -3.84 2.15 -0.18", "Cu -5.10 -4.41 -0.17", "Cu -1.31 -6.58 -0.17"]}}, "as_the_other_functionals_relaxed_it": {"rev-vdW-DF2": {"lattice_longer_by_percent": 1.3, "bond_from_its_C_to_Cu_ang": 2.18}, "vdW-DF2": {"lattice_longer_by_percent": 5.4, "binding": "No atom of it is within bonding distance of the surface, and it has no ordinary hydrogen bond.", "distance_from_its_C_to_Cu_ang": 3.23}}, "orbital_levels_from_the_vacuum_eV": {"about": "An empty level within 1.2 eV of the vacuum is left out.", "r²SCAN+rVV10": {"free_adsorbate": {"highest_filled": -5.81, "lowest_empty": -1.55}}}, "runs_below": "They are those on the slab with its adsorbate, and any that ran out of memory. The references' had like inputs, and are left out with their warnings. The first steps were stopped after six on purpose, which the DFT code can call a failure.", "run_times": ["relaxations with a learned potential, and not DFT (80 atoms): 29 s on one shared H100.", "search for poses with the learned potential PET-MAD-S 1.6.0 and D3 (80 atoms): 1,218 s on 16 vCPUs (AMD EPYC).", "r²SCAN+rVV10 first steps from several poses in the DFT code, 2 runs (80 atoms): 1,059 to 1,132 s each on 8 vCPUs (AMD EPYC).", "r²SCAN+rVV10 relaxation, 4 runs (80 atoms): 312 to 826 s each on 8 vCPUs (AMD EPYC, Intel Xeon).", "r²SCAN+rVV10 single point, 2 runs (80 atoms): 273 to 555 s each on 16 vCPUs (Intel Xeon).", "rev-vdW-DF2 relaxation (80 atoms): 542 s on 8 vCPUs (AMD EPYC).", "rev-vdW-DF2 single point (80 atoms): 97 s on 16 vCPUs (AMD EPYC).", "vdW-DF2 relaxation (80 atoms): 1,186 s on 8 vCPUs (AMD EPYC).", "vdW-DF2 single point (80 atoms): 172 s on 16 vCPUs (AMD EPYC)."]}